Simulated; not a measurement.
{"formula": "GaAs", "space_group": "F-43m", "property": "point defect", "of": {"defect": "Cl on As's site"}, "method": {"name": "DD-RSH-CAM supercell at one k-point, with the atoms relaxed from where r²SCAN left them after a search in PBEsol, and corrected for its size, with r²SCAN's changes of energy in a larger supercell of 128 atoms", "program": "VASP 6.6.1, with our DFT code for the band gap and the permittivities, and pydefect 0.10.1 for the correction", "known_error": "This sort of defect wasn't checked systematically, but donors' levels deeper than 0.1 eV were 0.4 eV from measured ones on average, and anion vacancies' 0.2 eV; those tests had no larger supercell and no relaxation in the hybrid. This method failed a later check on impurities of many sorts, though it would have passed without the cases in Ge. It missed 6 of 24 measured levels, and we allowed at most a fifth. With each missed one put at a band edge, it was off by 19% of the gap on average, and a guess of mid-gap by 28%. That leaves out 82 more, which it hadn't settled or hadn't been run for. Of the 17 in hosts other than Ge it missed 3, and was off by 14%, against that guess's 25%."}, "notes": ["VASP then relaxed the perfect cell and eight of the defect's structures in DD-RSH-CAM, on the same lattice. The perfect cell's atoms hardly moved. The valence-band top is the perfect cell's highest level, moved by r²SCAN's step from its k-point to the true top, and the gap of 1.5 eV is DD-RSH-CAM's by our DFT code. DD-RSH-CAM's share of exact exchange falls from 100% at short range to 9% at long range, which is the inverse of the crystal's electronic permittivity, and is half way between at 0.4 Å.", "Only the nearest neighbours are listed, so longer bonds may be left out."], "structure": {"cell": {"a": 5.666}, "sites": [["Ga", "4a", 0, 0, 0], ["As", "4c", 0.25, 0.25, 0.25]], "relaxed_in": "r²SCAN", "starting_structure": "a measured one from the Crystallography Open Database"}, "values": {"host_band_gap_eV": 1.53, "stable_charges": [2, 0], "transition_levels": [{"charges": "+2/0", "above_valence_band_eV": 1.22, "below_conduction_band_eV": 0.31}]}, "ground_state": {"method": "r²SCAN", "program": "our DFT code", "energy_above_hull_meV_per_atom": 0, "magnetic_order": "none"}, "notes_on_the_results": {"notes": ["Charges from +2 to −4 were calculated, in a supercell of 54 atoms whose images lie 12.0 Å apart. There, at one mean-value k-point, away from Γ, VASP relaxed 29 defect structures with PBEsol, and then, with r²SCAN, the best at each charge that the defect held. A relaxation stops, often at its first step in the second functional, once it is predicted to gain under 4 meV more in the first or 8 meV in the second, and that gain is counted. One that runs out of steps may have up to 50 meV left. The size correction (after Kumagai and Oba) uses a static permittivity of 13.6.", "With r²SCAN, VASP also relaxed the states that are stable or nearly so in a larger supercell, of 128 atoms whose images lie 16.0 Å apart, and corrected them likewise. That changed their energies by −0.04 eV at +2, +0.01 eV at +1, −0.05 eV at 0, −0.22 eV at −1 and +0.32 eV at −2. DD-RSH-CAM wasn't run in that cell, and its energies at those charges are given the same changes.", "As the Fermi level rises through the gap, the defect's charge goes from +2 to 0. (+2/0) lies 1.22 eV above the valence-band top and 0.31 eV below the conduction-band bottom. It takes more than one electron at once (negative U), and there the charge +1 lies 0.11 eV higher. No negative state was found to be stable in the gap (though the crossing (0/−1) lies only 0.12 eV inside the conduction band).", "Counting from the valence-band top, the study from r²SCAN's energies, in HSE06's gap of 1.4 eV, has (+2/0) at 1.04 eV. That puts (+2/0) 0.31 eV below HSE06's conduction-band bottom.", "At a charge of +2, it has 4 Ga at 2.62 to 2.87 Å, where As had 4 Ga at 2.45 Å. At a charge of 0, it has 3 Ga at 2.40 to 2.87 Å, where As had 4 Ga at 2.45 Å (of which 1 Ga is now 3.02 Å away), and lies 1.0 Å off the site, and 2 Ga atoms have moved 0.7 Å off their sites.", "At a charge of −2 it can rearrange, but the best such structure that was found misses being stable by 0.53 eV where it comes nearest: it has 3 Ga at 2.27 to 2.69 Å, where As had 4 Ga at 2.45 Å (of which 1 Ga is now 3.07 Å away), and lies 1.5 Å off the site, and one Ga atom has moved 1.0 Å towards the defect's site.", "The defect's own relaxation in DD-RSH-CAM gained 0.00 eV at +2, 0.01 eV at +1, 0.02 eV at 0, 0.02 eV at −1, 0.02 eV at −2, 0.01 eV at −3 and 0.01 eV at −4.", "The following capture's numbers are only for information, and aren't settled, since one of its two states isn't counted as stable. At a charge of 0 the defect can capture a hole from the valence-band top, which frees 1.11 eV. The atoms then move, by 12.9 amu^½ Å in mass-weighted distance, and give 1.13 eV to phonons, which is more than that, so it gives off no light. By the forces that set off that motion, the phonons' mean energy is 8 meV, and so the Huang–Rhys factor is 137. The two states' parabolas cross 0.00 eV up, which is the classical barrier to capture without light. Any error in DD-RSH-CAM's gap passes into these energies. This capture is at the level (+1/0), 1.11 eV above the valence-band top and 0.41 eV below the conduction-band bottom. That isn't among the levels above, since the state at a charge of +1 misses being stable by 0.11 eV where it comes nearest. In that state, with one unpaired electron and 33% of the atoms' spin on one Ga, it has 4 Ga at 2.54 to 2.86 Å, where As had 4 Ga at 2.45 Å, and lies 0.3 Å off the site.", "The functionals r²SCAN, HSE06 and DD-RSH-CAM agree that this defect can turn positive (a donor level), and that it is stable at a charge of +2 and 0. A level counts here however deep it is, and needn't dope the crystal. Further charges may be stable in r²SCAN. The one level that can be compared is (+2/0): r²SCAN, HSE06 and DD-RSH-CAM put it 77%, 89% and 80% of the way up their gaps, and differ by 12% of the gap. These results aren't independent: each hybrid starts from r²SCAN's structures and spins and tries no other charge, and r²SCAN takes HSE06's band edges.", "The remaining notes are on the crystal's structure and ground state.", "At its size, the gap in r²SCAN is typically 20 to 40% too narrow, by our tests, and can be under half the real one."]}, "run_times": {"this_property": ["Our DFT code, r²SCAN DFPT permittivity and Born charges with their ground state (2 atoms, 8×8×8 k-mesh, further k-points of its own for the field's response): 8 s on 4 vCPUs (Intel Xeon).", "Our DFT code, RPA@r²SCAN dielectric matrix at one q-point with its ground state (2 atoms, 2×2×2 k-mesh, 408 empty bands, 150 eV screening cutoff): 3 s on 4 vCPUs (Intel Xeon).", "Our DFT code, DD-RSH-CAM single point (2 atoms, 7×7×7 k-mesh): 7 s on 16 vCPUs (Intel Xeon).", "Our DFT code, DD-RSH-CAM's screened stand-in single point with band energies (2 atoms, 7×7×7 k-mesh, bands at 1 k-point): 9 s on 16 vCPUs (Intel Xeon).", "Our DFT code, r²SCAN single point (2 atoms, 6×6×6 k-mesh): 3 s on 4 vCPUs (AMD EPYC).", "Our DFT code, HSE06 single point with band energies (2 atoms, 7×7×7 k-mesh, bands at 1 k-point): 8 s on 16 vCPUs (AMD EPYC).", "Our DFT code, r²SCAN single point with band energies (2 atoms, 7×7×7 k-mesh, bands at 4 k-points): 4 s on 4 vCPUs (AMD EPYC).", "Our DFT code, r²SCAN DFPT Γ-point phonons, permittivity and Born charges with their ground state (2 atoms, 8×8×8 k-mesh, further k-points of its own for the field's response): 16 s on 4 vCPUs (Intel Xeon).", "pydefect, finite-size charge corrections, 47 runs: 1 to 4 s each on 4 vCPUs (AMD EPYC), summing to 2.1 min.", "Its runs, timed or not, include those on the perfect crystal, and the semilocal search for the defect's structures."]}}